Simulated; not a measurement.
{"formula": "SrLaPS", "space_group": "R3m", "property": "Bader charges", "method": {"name": "r²SCAN+rVV10, with Bader's analysis of the density", "program": "our DFT code", "known_error": "In our tests on over 100 crystals, our DFT code's and VASP's mean charges of an element differed by 0.01 e in the median, and by about 0.3 e at most, in perchlorates, where our DFT code's match a calculation with all the electrons."}, "notes": ["A Bader charge is not an oxidation state: in a salt it's usually smaller, and in an alloy it also counts how the atoms share the space.", "Our own script averages the atoms' charges, and gives any maximum of the density on a bond between two like atoms of a non-metal or metalloid to those atoms.", "The remaining notes are on the crystal's structure and ground state.", "The gap in r²SCAN+rVV10 is typically 20 to 30% too narrow, by our tests."], "structure": {"cell": {"a": 4.286, "c": 20.951}, "sites": [["Sr", "3a", 0, 0, 0], ["La", "3a", 0, 0, 0.4956], ["P", "3a", 0, 0, 0.7546], ["S", "3a", 0, 0, 0.2467]], "relaxed_in": "r²SCAN+rVV10", "starting_structure": "a calculated one from the Alexandria database"}, "values": {"mean_charges_e": {"Sr": 1.48, "La": 1.78, "P": -1.81, "S": -1.45}, "mean_basin_volumes_Å3": {"Sr": 19.3, "La": 22.2, "P": 35.9, "S": 33.7}}, "ground_state": {"method": "r²SCAN+rVV10", "program": "our DFT code", "energy_above_hull_meV_per_atom": 67, "magnetic_order": "none"}, "run_times": {"this_property": ["Our DFT code, r²SCAN+rVV10 single point with Bader charges (4 atoms, 392 k-points): 13 s on 4 vCPUs (AMD EPYC)."]}}